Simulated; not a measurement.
{"series": "Reduction of W(V) with n × chloride, at a net charge of −1, to W(IV), with no proton", "what_changes": "the number of ligands, n", "about": "These values are gathered from the members' own records, and the series may have further members that aren't given here. A pair of members is compared in the methods that have both. The methods disagree on it if two put it in opposite orders, each by more than any stated margin, and it's otherwise too close to tell if one is within that margin. Signs are counted likewise. A percentage is null where the mean size is within the margin. Agreement between methods doesn't show that they're right.", "quantities": [{"quantity": "standard potential against the hydrogen electrode, in V, with 12 outer waters", "methods_and_checks": ["Single points in def2-TZVPD and SMD water, with any CCSD(T) in a local approximation (DLPNO) and near its basis limit, on B3LYP-D4's structures and vibrations of the lowest forms that a learned potential proposed, at 25 °C. Any CCSD(T) has ωB97M-V's outer waters. All methods share their arrangements, which scatter by about 6 kJ/mol a solute, so small differences between members may be chance. Against 76 potentials that were measured, or follow from measured constants, ωB97M-V's values with 12 outer waters were 0.20 V off on average (34% of their mean size), with a mean error of +0.12. The other methods' average misses were: PBE0-D3(BJ) 0.19, r²SCAN-D4 0.31, CCSD(T) 0.08 (on 12). Between like-charged cases that differ only in the ion or the ligand, the 104 changes were off by 35% of their measured mean size, and 96% of the 83 of 0.2 V or more had the right sign. Within one oxidation state, the 46 changes were off by 14% of their measured mean size, and 100% of the 35 of 0.2 V or more had the right sign. The check of ωB97M-V, whose marks were 0.3 V, 50% and 85%, was passed."], "members": [{"member": "n = 1", "note": "[WOCl(OH)₃(H₂O)]⁻ + e⁻ ⇌ [WCl(OH)₅]²⁻.", "ωB97M-V": -1.37, "PBE0-D3(BJ)": -1.32, "r²SCAN-D4": -1.5}, {"member": "n = 2", "note": "[WOCl₂(OH)₂(H₂O)]⁻ + e⁻ ⇌ [WCl₂(OH)₄]²⁻.", "ωB97M-V": -0.77, "PBE0-D3(BJ)": -0.84, "r²SCAN-D4": -1.03}], "agreement": {"margin": 0.05, "all methods": {"on_each_member's_sign": {"agree": 2, "disagree": 0}, "on_each_pair's_order": {"agree": 1, "disagree": 0}}, "PBE0-D3(BJ) against ωB97M-V": {"on_each_member's_sign": {"agree": 2, "disagree": 0}, "on_each_pair's_order": {"agree": 1, "disagree": 0}, "mean_difference": -0.01, "mean_absolute_difference_as_percent_of_the_mean_size": 5.6, "mean_absolute_difference_in_changes_between_members_as_percent_of_their_mean_size": 20.0}, "r²SCAN-D4 against ωB97M-V": {"on_each_member's_sign": {"agree": 2, "disagree": 0}, "on_each_pair's_order": {"agree": 1, "disagree": 0}, "mean_difference": -0.195, "mean_absolute_difference_as_percent_of_the_mean_size": 18.2, "mean_absolute_difference_in_changes_between_members_as_percent_of_their_mean_size": 21.7}}}, {"quantity": "standard potential against the hydrogen electrode, in V, with no outer waters", "methods_and_checks": ["Single points in def2-TZVPD and SMD water, with any CCSD(T) in a local approximation (DLPNO) and near its basis limit, on B3LYP-D4's structures and vibrations of the lowest forms that a learned potential proposed, at 25 °C. Each species' form was chosen by ωB97M-V, allowing for outer waters, and so needn't be its lowest without them, or in another method. Against 76 potentials that were measured, or follow from measured constants, ωB97M-V's values with no outer waters were 0.47 V off on average (83% of their mean size), with a mean error of +0.43. The other methods' average misses were: PBE0-D3(BJ) 0.36, r²SCAN-D4 0.27, LC-ωPBE-D3(BJ) 0.44, CCSD(T) 0.29 (on 12). Between like-charged cases that differ only in the ion or the ligand, the 104 changes were off by 29% of their measured mean size, and 99% of the 83 of 0.2 V or more had the right sign. Within one oxidation state, the 46 changes were off by 18% of their measured mean size, and 100% of the 35 of 0.2 V or more had the right sign. The check of ωB97M-V, whose marks were 0.3 V, 50% and 85%, was missed."], "members": [{"member": "n = 1", "note": "[WOCl(OH)₃(H₂O)]⁻ + e⁻ ⇌ [WCl(OH)₅]²⁻.", "ωB97M-V": -1.39, "PBE0-D3(BJ)": -1.64, "r²SCAN-D4": -1.79, "LC-ωPBE-D3(BJ)": -1.48}, {"member": "n = 2", "note": "[WOCl₂(OH)₂(H₂O)]⁻ + e⁻ ⇌ [WCl₂(OH)₄]²⁻.", "ωB97M-V": -1.1, "PBE0-D3(BJ)": -1.36, "r²SCAN-D4": -1.51, "LC-ωPBE-D3(BJ)": -1.21}], "agreement": {"margin": 0.05, "all methods": {"on_each_member's_sign": {"agree": 2, "disagree": 0}, "on_each_pair's_order": {"agree": 1, "disagree": 0}}, "PBE0-D3(BJ) against ωB97M-V": {"on_each_member's_sign": {"agree": 2, "disagree": 0}, "on_each_pair's_order": {"agree": 1, "disagree": 0}, "mean_difference": -0.255, "mean_absolute_difference_as_percent_of_the_mean_size": 20.5, "mean_absolute_difference_in_changes_between_members_as_percent_of_their_mean_size": 3.4}, "r²SCAN-D4 against ωB97M-V": {"on_each_member's_sign": {"agree": 2, "disagree": 0}, "on_each_pair's_order": {"agree": 1, "disagree": 0}, "mean_difference": -0.405, "mean_absolute_difference_as_percent_of_the_mean_size": 32.5, "mean_absolute_difference_in_changes_between_members_as_percent_of_their_mean_size": 3.4}, "LC-ωPBE-D3(BJ) against ωB97M-V": {"on_each_member's_sign": {"agree": 2, "disagree": 0}, "on_each_pair's_order": {"agree": 1, "disagree": 0}, "mean_difference": -0.1, "mean_absolute_difference_as_percent_of_the_mean_size": 8.0, "mean_absolute_difference_in_changes_between_members_as_percent_of_their_mean_size": 6.9}}}]}